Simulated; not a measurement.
{"kind": "a ferroelectric domain wall's energy and its barrier to moving", "material": "ZnO", "phase": "wurtzite (P6₃mc), whose non-polar parent has flat hexagonal layers. That phase is assumed, and needn't be the stable one, nor switch in practice", "condition": "a bulk crystal strained across its polar axis, by +3% in both directions, with c relaxed, as in a film", "wall": "180° wall on (10-10), the zigzag inversion boundary IDB*", "method": "Plane-wave PAW DFT at 0 K, with no applied field and no zero-point energy, in our DFT code, whose builds are named with the runs below. The main method is r²SCAN+rVV10, on whose forces the structures were relaxed. The periodic cell has 36 sites and two walls, and is 26 Å long. Its first two vectors are the single domain's, and its third was free, under that domain's own stress, so that the energies are enthalpies. The two domains were joined at a plane and relaxed, from 3 starts. The learned potential PET-MAD then relaxed 15 shaken or shifted copies of one wall, and found no other low form that passed our tests. The step is a climbing elastic band of 7 images, on which one wall moves by 2.88 Å to its next like place, everywhere at once. PET-MAD relaxed 4 starting paths, and DFT 1 of them, with steps that the potential proposed. All that was done again in r²SCAN and PBEsol, each from its own relaxed crystal. The values in LDA and HSE06 are single points on the main method's structures, stretched to each one's own lattice, which tend to agree better than separate relaxations would. Our DFT code's energies are on a 4×6×1 k-mesh through Γ, where the relaxations had it shifted, at a cutoff of 540 eV (510 in HSE06). Its search for lower electronic states was on for each of those points, which were closed shells, without spin. A real wall moves far more easily, by small nuclei and with the help of heat.", "numerical_checks": "In a few early wurtzites and PbTiO₃, VASP's wall energies and barriers on the same structures lay within 3% of these. In 19 walls a search three times as wide changed no energy by over 0.1%, and lowered no barrier by over 3.4 mJ/m² (7%). In short cells of 17 wurtzites and PbTiO₃ the RPA's wall energies lay 3 to 14% over r²SCAN's, and its barriers within 9%. In AgI, CuI and CuBr its energies were 25 to 290% higher, and its barriers up to 41%. In nine fluorites its energies lay within 3%, but for the Pbca wall's, which were about 10 mJ/m² (35 to 71%) lower, and its barriers were up to 54% higher. In longer cells GaN's values moved by under 1%, and the energy and barrier of PbTiO₃'s 90° wall by 1.5 and 11%.", "series": ["The 180° wall on (10-10), the zigzag inversion boundary IDB*, in bulk ZnO that is strained across its polar axis, changing the biaxial strain"], "lab_check": "No measured barrier or binding energy was found, nor any directly measured wall energy, so those are unchecked. The main method met five of six marks on walls' structure and gap, which were set beforehand. At GaN's (10-10) wall one domain's Ga layers lie 7.5 pm along c from the other's N layers, against a measured 8 ± 1 (7% less), and the wall expands by 4.7 pm, against 0 ± 4, which is the miss (1.7% of the planes' spacing; Labat et al., doi:10.1021/acsnano.5b03857). That plane is lower than (11-20), as is seen. The gap there is unchanged within 0.4%, where luminescence suggests a fall of 0.55% (arXiv:1607.04036). That met its mark only barely, so small changes of a gap shouldn't be trusted. In GaN with 31% Sc, the steps between facing columns are 2% larger for the metals, and 15% smaller for N, than those imaged in a film that its authors modelled at that share (arXiv:2312.08645).", "wall_energy_mJ_per_m2": {"r²SCAN+rVV10": 144.2, "r²SCAN": 133.3, "PBEsol": 129.4, "LDA": 149.3, "HSE06": 120.0}, "barrier_to_one_step_mJ_per_m2": {"r²SCAN+rVV10": 142.7, "r²SCAN": 145.0, "PBEsol": 145.2, "LDA": 158.4, "HSE06": 149.7}, "agreement": "The methods agree on the sign of the wall's energy, and span 20% of the largest value. The methods agree on the sign of the barrier, and span 10% of the largest value.", "frame": "The wall lies in the xy plane, with the domain A above it and B below, and a step moves it upwards, so that B grows. From the non-polar parent, A's cations are shifted against its anions towards +x, and B's towards −x, and at a 90° wall both towards +z as well. A row is a line of atoms along x.", "in_r²SCAN+rVV10": {"single_domain": {"lattice_Å": {"a": 3.323, "c": 5.018}, "tensile_stress_GPa": {"a": 6.1, "c": 0.0}, "change_of_polarisation_as_the_wall_passes_by_Berry_phases_µC_per_cm2": 143.5}, "expansion_across_the_wall_pm": 5, "offset_of_A's_cation_lattice_from_B's_along_x_and_y_pm": [58, 0], "rows_across_the_wall": {"columns": "element, height above the wall (Å), shift along x (Å) from the middle of its three anions in the basal plane and the two along c", "rows": ["Zn -4.8 -0.515", "Zn -3.8 -0.518", "Zn -1.9 -0.499", "Zn -1.0 -0.386", "Zn 1.0 0.386", "Zn 1.9 0.499", "Zn 3.8 0.518", "Zn 4.8 0.515", "Zn 6.7 0.516"]}, "bonds_and_charges": {"about": "An ion's neighbours are the counter-ions within 1.27 times the mean of its three shortest bonds.", "in_a_domain": {"Zn": {"ions_by_number_of_neighbours": {"4": 2}, "shortest_mean_longest_bond_Å": [1.986, 1.988, 1.993], "least_and_most_Bader_charge": [1.29, 1.29]}, "O": {"least_and_most_Bader_charge": [-1.29, -1.29]}}, "within_2.9_Å_of_the_wall": {"Zn": {"ions_by_number_of_neighbours": {"4": 4}, "shortest_mean_longest_bond_Å": [1.972, 1.99, 2.05], "least_and_most_Bader_charge": [1.29, 1.29]}, "O": {"least_and_most_Bader_charge": [-1.3, -1.29]}}, "the_same_at_the_top_of_the_step": {"Zn": {"ions_by_number_of_neighbours": {"4": 4}, "shortest_mean_longest_bond_Å": [1.951, 2.007, 2.365], "least_and_most_Bader_charge": [1.29, 1.3]}, "O": {"least_and_most_Bader_charge": [-1.3, -1.29]}}}, "step": {"wall's_area_in_the_cell_Å2": 16.7, "images'_energies_meV": [0, 58, 131, 149, 142, 149, 130, 58, 0], "share_of_the_step's_dipole_by_formal_charges": [0.0, 0.13, 0.26, 0.37, 0.5, 0.63, 0.74, 0.87, 1.0], "furthest_move": "Zn, by 0.53 Å", "order": "The cell's 2 moving rows go one after another.", "field_that_would_tilt_every_image_below_the_start_to_first_order_MV_per_cm": 12.0}}, "in_r²SCAN": {"lattice_Å": {"a": 3.333, "c": 5.04}, "tensile_stress_GPa": {"a": 6.2, "c": 0.0}, "change_of_polarisation_as_the_wall_passes_by_Berry_phases_µC_per_cm2": 144.0}, "in_PBEsol": {"lattice_Å": {"a": 3.326, "c": 5.045}, "tensile_stress_GPa": {"a": 6.0, "c": 0.0}, "change_of_polarisation_as_the_wall_passes_by_Berry_phases_µC_per_cm2": 145.6}, "band_edges": {"about": "On the k-mesh, with the potentials lined up in the middles of the domains.", "r²SCAN+rVV10": {"gap_of_a_single_domain_eV": 1.235, "gap_of_the_cell_with_walls_eV": 1.225, "shifts_of_its_valence_and_conduction_edges_eV": [0.02, 0.01]}, "HSE06": {"gap_of_a_single_domain_eV": 2.51, "gap_of_the_cell_with_walls_eV": 2.506, "shifts_of_its_valence_and_conduction_edges_eV": [0.02, 0.01]}}, "structure_in_r²SCAN+rVV10": {"about": "The atoms within 5.5 Å of the plane where the domains were joined, in Å.", "cell": [[5.018, 0.0, 0.0], [0.0, 3.323, 0.0], [0.0, 1.661, 25.998]], "atoms": ["Zn -0.210 1.662 -4.811", "O 2.814 1.662 -4.817", "Zn 2.296 0.001 -3.863", "O 0.305 0.000 -3.854", "Zn -0.202 0.001 -1.928", "O 2.816 0.001 -1.942", "Zn 2.334 1.662 -0.995", "O 0.284 1.662 -0.981", "Zn 0.331 1.661 1.009", "O 2.381 1.661 0.994", "Zn 2.867 3.323 1.941", "O -0.151 3.323 1.955", "Zn 0.369 3.323 3.876", "O 2.361 3.323 3.868", "Zn 2.876 1.661 4.825", "O -0.149 1.661 4.830"]}, "run_times": ["r²SCAN+rVV10 relaxation of the unit cell in our DFT code, with starts or steps proposed by the learned potential PET-MAD, and its Berry phases, 2 runs (4 atoms): 21 to 22 s each on 8 vCPUs (AMD EPYC).", "r²SCAN+rVV10 relaxations and elastic bands of a clean wall in our DFT code, with starts or steps proposed by the learned potential PET-MAD (36 atoms): 289 s on 8 vCPUs (AMD EPYC).", "r²SCAN+rVV10 single points in our DFT code, with a search for lower electronic states (36 atoms): 41 s on 8 vCPUs (AMD EPYC).", "LDA relaxation of the unit cell in our DFT code, with starts or steps proposed by the learned potential PET-MAD, and its Berry phases, 2 runs (4 atoms): 22 to 32 s each on 8 vCPUs (AMD EPYC).", "LDA single points in our DFT code, with a search for lower electronic states (36 atoms): 27 s on 8 vCPUs (AMD EPYC).", "HSE06 relaxation of the unit cell in our DFT code, with starts or steps proposed by the learned potential PET-MAD, 2 runs (4 atoms): 25 to 30 s each on 8 vCPUs (AMD EPYC).", "HSE06 single points in our DFT code, with a search for lower electronic states (36 atoms): 25 s on one H200.", "r²SCAN relaxation of the unit cell in our DFT code, with starts or steps proposed by the learned potential PET-MAD, and its Berry phases, 2 runs (4 atoms): 23 to 27 s each on 8 vCPUs (AMD EPYC).", "r²SCAN relaxations and elastic bands of a clean wall in our DFT code, with starts or steps proposed by the learned potential PET-MAD (36 atoms): 259 s on 8 vCPUs (AMD EPYC).", "r²SCAN single points in our DFT code, with a search for lower electronic states (36 atoms): 32 s on 8 vCPUs (AMD EPYC).", "PBEsol relaxation of the unit cell in our DFT code, with starts or steps proposed by the learned potential PET-MAD, and its Berry phases, 2 runs (4 atoms): 19 to 23 s each on 8 vCPUs (AMD EPYC).", "PBEsol relaxations and elastic bands of a clean wall in our DFT code, with starts or steps proposed by the learned potential PET-MAD (36 atoms): 277 s on 8 vCPUs (AMD EPYC).", "PBEsol single points in our DFT code, with a search for lower electronic states (36 atoms): 25 s on 8 vCPUs (AMD EPYC)."]}